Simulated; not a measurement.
{"formula": "Ba3Rh2O9", "space_group": "R-3c", "property": "effective masses", "method": {"name": "r²SCAN without spin–orbit coupling or phonons, as the bare bands' conductivity masses, averaged over each edge's carriers at 300 K", "program": "The DFT code and BoltzTraP2 26.3.1"}, "notes": ["A carrier's mass is the harmonic mean over directions.", "The distance to the next band is the least at one k-point, among the states within 0.1 eV of the edge.", "The moments are held in their order, which a real crystal may have lost at 300 K. Another order, even of nearly the same energy, can halve or double a heavy mass.", "Coordinates of k are in the reciprocal axes of the conventional cell.", "The remaining notes are on the crystal's structure and ground state.", "r²SCAN can choose the wrong magnetic order, or give one to a crystal that really has none."], "caution": "Some of these results are doubtful; see the notes after them.", "structure": {"cell": {"a": 10.002, "c": 13.884}, "sites": [["Ba", "18e", 0.3337, 0, 0.25], ["Rh", "12c", 0, 0, 0.1494], ["O", "18e", 0.851, 0, 0.25], ["O", "36f", 0.0007, 0.1625, 0.4132]], "relaxed_in": "r²SCAN", "starting_structure": "a calculated one from the Alexandria database"}, "values": {"electron_mass_mₑ": 13, "electron_masses_by_direction_mₑ": {"in the ab plane": 11, "along c": 19}, "electron_density_of_states_mass_mₑ": 15, "effective_density_of_conduction_states_at_300_K_per_cm3": 1.4e+21, "conduction_bottom_at": "zone-boundary point k = (0, 0.5, 1)", "distance_to_the_next_conduction_band_of_its_spin_eV": 0.0, "hole_mass_mₑ": 4.4, "hole_masses_by_direction_mₑ": {"in the ab plane": 19, "along c": 1.7}, "hole_density_of_states_mass_mₑ": 13, "effective_density_of_valence_states_at_300_K_per_cm3": 1.2e+21, "valence_top_at": "near k = (0.35, 0.35, 0)", "distance_to_the_next_valence_band_of_its_spin_eV": 0.0}, "ground_state": {"method": "r²SCAN", "program": "dft", "energy_above_hull_meV_per_atom": 0, "magnetic_order": "antiferromagnetic"}, "notes_on_the_results": {"notes": ["The valence band comes within 0.02 eV of its top at the zone-boundary point k = (0, 0.5, 1) too.", "The gap of these bands, 1.06 eV, is well under HSE06's, 2.17, so their edges may be other states than the real ones, or have other shapes.", "The remaining notes are on the crystal's structure and ground state.", "Without a U, the gap in r²SCAN of a compound with moments on an open d shell can be several times too narrow.", "The ground state leaves out spin–orbit coupling, which is strong on Rh, and can change or remove the moments, and with them the order and any gap."], "on_the_method": {"known_error": "We have no test on magnets or on bands as narrow as its electrons' and holes', whose masses depend strongly on the functional, and whose real carriers often hop as small polarons."}}, "run_times": {"this_property": ["r²SCAN single point with band energies, 7 runs (28 atoms, 108 k-points, spin-polarised): from 26 s (bands at 1 k-point) to 3.9 min (bands at 320 k-points) on 16 vCPUs (AMD EPYC), summing to 13 min.", "BoltzTraP2, band interpolation and Boltzmann transport (28 atoms, 26 bands, 439 irreducible k-points): 17 s on 4 vCPUs (AMD EPYC).", "Together these used 3.5 vCPU-hours."]}}